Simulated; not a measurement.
{"formula": "LaRhIrSb2", "space_group": "P4/nmm", "property": "electric field gradients and quadrupole couplings", "method": {"name": "r²SCAN", "program": "dft", "known_error": "These runs use the DFT code's usual PAW data, as the ground state did."}, "notes": ["The gradients are for atoms at rest. Vzz is the tensor's principal value of largest size. A coupling is the size of eQVzz/h, for the isotope's tabulated quadrupole moment Q (Stone, IAEA, INDC(NDS)-0833, 2021). A site's number counts its element's sites in the structure's order.", "Spin–orbit coupling is left out, which can move the gradients at and beside Ir and Sb. In our tests it moved some heavy elements' by next to nothing, and Bi's in Bi₂Se₃ by over half.", "The gradients are those of the magnetic state, whose order, uneven filling of the orbitals or slight distortion can give a site a gradient or an asymmetry that the structure's symmetry forbids. Where it makes a site's atoms differ, the largest is given. An NQR line leaves out the hyperfine field of that order, which would split it.", "The remaining notes are on the crystal's structure and ground state.", "The magnetic orders were compared without spin–orbit coupling, which is strong on Rh, and can change which is lowest."], "caution": "Some of these results are doubtful; see the notes after them.", "structure": {"origin_choice": 2, "cell": {"a": 4.592, "c": 10.402}, "sites": [["La", "2c", 0.25, 0.25, 0.2487], ["Rh", "2a", 0.75, 0.25, 0], ["Ir", "2c", 0.25, 0.25, 0.6201], ["Sb", "2b", 0.75, 0.25, 0.5], ["Sb", "2c", 0.25, 0.25, 0.8707]], "relaxed_in": "r²SCAN", "starting_structure": "a calculated one from the Open Quantum Materials Database"}, "values": {"sites": {"La": {"Vzz_1e21_V_per_m2": 2.41, "asymmetry": 0.0, "isotope": "139La", "quadrupole_coupling_size_MHz": 12.0, "highest_NQR_line_MHz": 2.58}, "Rh": {"Vzz_1e21_V_per_m2": -4.88, "asymmetry": 0.0}, "Ir": {"Vzz_1e21_V_per_m2": -4.87, "asymmetry": 0.0, "Vzz_axis": "along c (towards a neighbouring Sb)", "isotope": "191Ir", "quadrupole_coupling_size_MHz": 96.1, "highest_NQR_line_MHz": 48.1}, "Sb1": {"Vzz_1e21_V_per_m2": -11.1, "asymmetry": 0.0, "isotope": "121Sb", "quadrupole_coupling_size_MHz": 145, "highest_NQR_line_MHz": 43.5}, "Sb2": {"Vzz_1e21_V_per_m2": -1.56, "asymmetry": 0.0, "isotope": "121Sb", "quadrupole_coupling_size_MHz": 20.5, "highest_NQR_line_MHz": 6.15}}}, "ground_state": {"method": "r²SCAN", "program": "dft", "energy_above_hull_meV_per_atom": 0, "magnetic_order": "antiferromagnetic", "kind_of_order_is_decided_in_this_method": false}, "notes_on_the_results": {"notes": ["By Löwdin's projections in the DFT code, Ir's d orbitals hold 8.24 electrons, and dxy + dx²−y² − (dxz + dyz)/2 − dz² is −0.13, with z along the axis of Vzz. These counts move charge from anions to cations, so they compare only between sites with like neighbours, and to about 0.03 electron. A positive imbalance makes Vzz more positive, but uneven p orbitals, which aren't counted, often outweigh it.", "The gradient at Ir is less sure than the known error says.", "At La, Rh, Sb1 and Sb2, a coarser mesh of k-points may change the gradient by up to a quarter, or by 0.04 × 10²¹ V/m² where it is small.", "The remaining notes are on the crystal's structure and ground state.", "The magnetic order is undecided, since the lowest states are too close to rank with confidence. DFT often gives a metal weak moments that the real one lacks, so this one's may not be real."]}, "run_times": {"this_property": ["r²SCAN single point with electric field gradients (20 atoms, 484 k-points, spin-polarised): 99 s on 16 vCPUs (Intel Xeon).", "r²SCAN single point with electric field gradients on a coarser k-mesh as a check (20 atoms, 256 k-points, spin-polarised): 61 s on 16 vCPUs (Intel Xeon).", "r²SCAN single point (20 atoms, 256 k-points, spin-polarised): 56 s on 16 vCPUs (AMD EPYC).", "Together these used 58 vCPU-minutes."]}}